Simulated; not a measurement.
{"formula": "C6H15NO4", "space_group": "C2", "property": "orbital make-up of the electronic states", "method": {"name": "r²SCAN+rVV10, with Löwdin's projections of the states", "program": "our DFT code", "known_error": "In our tests on 61 crystals, our DFT code and VASP agreed within 0.05 eV on a centre and 1 point on a share nine times in ten, but another choice of orbitals often changes a share by 10 to 60% of itself, and typically moves a centre by 0.1 eV, or by 0.3 for an early metal's d and 0.7 for a metal's p."}, "notes": ["Our DFT code projects the states on free atoms' orbitals, made orthogonal by Löwdin's method, and our own script averages over energy, so counts and shares are approximate.", "A shell's centre is the mean energy of the middle 80% of its filled states, over all its element's atoms, and its marks are the means around their 10% and 90% points. Its count includes its share of the bonds, so a formally empty shell has one too.", "What a shell has below the lowest energy that is counted, as in the 2s bands of N, O and F, is left out, so its count can be short.", "Energies are from the valence-band top, and states are counted down to −12 eV. A shell may have gaps between its marks, so its centre is a mean and needn't be a level. Weight in a distant band can pull a mark far out, and the centre too.", "The shares of the highest filled and the lowest empty state are means over any states that are degenerate with them. Those within 0.3 eV can differ, since a flatter band nearby can outweigh that state.", "The rest of the states lies in shells that aren't named, such as most elements' outer s, or in no orbital, as between the atoms.", "The remaining notes are on the crystal's structure and ground state.", "In a crystal of molecules, the gap in r²SCAN+rVV10 was typically 35 to 45% narrower than by G₀W₀ in our tests."], "caution": "The crystal's structure or ground state is in some doubt; see the notes after the results.", "values": {"filled_shells": {"C 2p": {"electrons_per_atom": 2.8, "centre_eV": -4.2, "lower_mark_eV": -8.0, "upper_mark_eV": -1.9}, "H 1s": {"electrons_per_atom": 0.6, "centre_eV": -4.88, "lower_mark_eV": -9.1, "upper_mark_eV": -2.0}, "O 2p": {"electrons_per_atom": 4.6, "centre_eV": -3.19, "lower_mark_eV": -7.1, "upper_mark_eV": -0.3}, "N 2p": {"electrons_per_atom": 3.8, "centre_eV": -7.28, "lower_mark_eV": -8.8, "upper_mark_eV": -4.2}}, "shares_within_0.3_eV_of_the_valence_band_top_percent": {"O 2p": 95, "C 2p": 2, "H 1s": 1, "the rest": 2}, "shares_within_0.3_eV_of_the_conduction_band_bottom_percent": {"O 2p": 42, "C 2p": 39, "H 1s": 8, "N 2p": 1, "the rest": 11}, "shares_of_the_highest_filled_state_percent": {"O 2p": 96, "C 2p": 1, "H 1s": 1, "the rest": 2}, "shares_of_the_lowest_empty_state_percent": {"O 2p": 43, "C 2p": 33, "H 1s": 9, "N 2p": 1, "the rest": 14}}, "structure": {"cell": {"a": 9.805, "b": 7.537, "c": 11.068, "beta": 97.02}, "sites": [["C", "4c", 0.0114, -0.0016, 0.137], ["C", "4c", 0.1183, 0.5096, 0.694], ["C", "4c", 0.1597, 0.1287, 0.3723], ["C", "4c", 0.1672, 0.0255, 0.1542], ["C", "4c", 0.1954, 0.085, 0.5068], ["C", "4c", 0.2248, 0, 0.2888], ["H", "4c", 0.048, 0.126, 0.3502], ["H", "4c", 0.0639, 0.6735, 0.1027], ["H", "4c", 0.0741, 0.4257, 0.7596], ["H", "4c", 0.0774, 0.4645, 0.6031], ["H", "4c", 0.0814, 0.645, 0.7042], ["H", "4c", 0.1462, 0.1783, 0.5632], ["H", "4c", 0.1427, 0.3014, 0.146], ["H", "4c", 0.1599, 0.9518, 0.5267], ["H", "4c", 0.1637, 0.2059, 0.0152], ["H", "4c", 0.1916, 0.2647, 0.3547], ["H", "4c", 0.194, 0.8646, 0.3094], ["H", "4c", 0.1943, 0.5908, 0.4635], ["H", "4c", 0.2005, 0.7412, 0.879], ["H", "4c", 0.2149, 0.9294, 0.0986], ["H", "4c", 0.2074, 0.0865, 0.8093], ["O", "4c", 0.0318, 0.8415, 0.8643], ["O", "4c", 0.0626, 0.1356, 0.8701], ["O", "4c", 0.1249, 0.5719, 0.0886], ["O", "4c", 0.1993, 0.5568, 0.2106], ["N", "4c", 0.1967, 0.2047, 0.1073]], "relaxed_in": "r²SCAN+rVV10", "starting_structure": "a measured one from the Crystallography Open Database"}, "ground_state": {"method": "r²SCAN+rVV10", "program": "our DFT code", "energy_above_hull_meV_per_atom": 193, "magnetic_order": "none"}, "notes_on_the_results": {"notes": ["The remaining notes are on the crystal's structure and ground state.", "Its volume ends 5% smaller than in the measured structure from which it began. The calculation leaves out thermal and zero-point expansion.", "Learned potentials relaxed some other structures of this formula and put them higher, and DFT didn't calculate them, so one may still be lower."]}, "run_times": {"this_property": ["Our DFT code, r²SCAN+rVV10 single point with density of states (52 atoms, 75 k-points, 500-point k-mesh for the density of states): 97 s on 16 vCPUs (AMD EPYC)."]}}